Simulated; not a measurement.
{"formula": "Gd4RuCd", "space_group": "F-43m", "property": "Bader charges", "method": {"name": "r²SCAN, with Bader's analysis of the density", "program": "our DFT code", "known_error": "In our tests on over 100 crystals, our DFT code's and VASP's mean charges of an element differed by 0.01 e in the median, and by about 0.3 e at most, in perchlorates, where our DFT code's match a calculation with all the electrons."}, "notes": ["Sites are numbered by element in the order of the structure's list, and are given only where an element's atoms differ by 0.05 e or more.", "A Bader charge is not an oxidation state: in a salt it's usually smaller, and in an alloy it also counts how the atoms share the space.", "Our own script averages the atoms' charges, and gives any maximum of the density on a bond between two like atoms of a non-metal or metalloid to those atoms.", "Electrons between the atoms, as in an electride, count as an atom's unless the density has a maximum there.", "The remaining notes are on the crystal's structure and ground state.", "r²SCAN can give a metal moments that are too large, or that the real one lacks, and can choose the wrong order."], "caution": "The crystal's structure or ground state is in some doubt; see the notes after the results.", "structure": {"cell": {"a": 13.707}, "sites": [["Gd", "16e", 0.0959, 0.0959, 0.0959], ["Gd", "24f", 0.3099, 0, 0], ["Gd", "24g", 0.5591, 0.25, 0.25], ["Ru", "16e", 0.8873, 0.8873, 0.8873], ["Cd", "16e", 0.3292, 0.3292, 0.3292]], "relaxed_in": "r²SCAN", "starting_structure": "a calculated one from the Open Quantum Materials Database"}, "values": {"mean_charges_e": {"Gd": 0.91, "Ru": -2.34, "Cd": -1.25}, "charges_of_unlike_sites_e": {"Gd1": 1.14, "Gd2": 0.71, "Gd3": 0.95}, "mean_basin_volumes_Å3": {"Gd": 24.0, "Ru": 32.0, "Cd": 32.4}, "electrons_outside_the_atoms_per_formula_unit": 0.04}, "ground_state": {"method": "r²SCAN", "program": "our DFT code", "energy_above_hull_meV_per_atom": 0, "magnetic_order": "ferromagnetic", "kind_of_order_is_decided_in_this_method": false}, "notes_on_the_results": {"notes": ["The density has maxima away from the nuclei, whose 0.04 electrons per formula unit belong to no atom.", "The remaining notes are on the crystal's structure and ground state.", "The magnetic order is undecided, since the lowest states are too close to rank with confidence."]}, "run_times": {"this_property": ["Our DFT code, r²SCAN single point with Bader charges (24 atoms, 5×5×5 k-mesh, spin-polarised): 2.1 min on 16 vCPUs (Intel Xeon)."]}}